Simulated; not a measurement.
{"formula": "HfAu4Zn5", "space_group": "P4/mmm", "property": "plasma frequency and Fermi velocity", "method": {"name": "r²SCAN", "program": "The DFT code and BoltzTraP2 26.3.1", "known_error": "In our tests on 28 metals, its plasma frequencies missed the measured ones by 13% in the median and were mostly too high, most of all in the magnets Fe and FeSn, at 1.7 and 2.6 times the measured."}, "notes": ["BoltzTraP2 interpolated the bands from 840 irreducible k-points. The sums over the Fermi surface are at 300 K, without spin–orbit coupling. The plasma frequency is Drude's, unscreened. All electrons are taken to have one mean free path λ, which isn't calculated. Correlations that make electrons heavier are left out."], "structure": {"cell": {"a": 3.156, "c": 16.081}, "sites": [["Hf", "1a", 0, 0, 0], ["Au", "2g", 0, 0, 0.2076], ["Au", "2g", 0, 0, 0.4023], ["Zn", "1d", 0.5, 0.5, 0.5], ["Zn", "2h", 0.5, 0.5, 0.1138], ["Zn", "2h", 0.5, 0.5, 0.3054]], "relaxed_in": "r²SCAN", "starting_structure": "a calculated one from the Alexandria database"}, "values": {"plasma_frequency_eV": 6.45, "rms_fermi_velocity_1e5_m_per_s": 8.49, "resistivity_times_mean_free_path_1e-16_ohm_m2": 10.6, "lowest_plasma_frequency_eV": 5.98, "highest_plasma_frequency_eV": 6.67, "resistivity_times_mean_free_path_along_best_axis_1e-16_ohm_m2": 9.52, "resistivity_times_mean_free_path_along_worst_axis_1e-16_ohm_m2": 13.6}, "ground_state": {"method": "r²SCAN", "program": "dft", "energy_above_hull_meV_per_atom": 83, "magnetic_order": "none"}, "notes_on_the_results": {"notes": ["The plasma frequency is 6.67 eV in the ab plane and 5.98 along c, with a root mean square of 6.45. On their own k-mesh, these sums have 0.35 states per eV and atom at the Fermi level.", "The resistivity times λ is 9.52 × 10⁻¹⁶ Ω m² in the ab plane and 13.6 along c, with a harmonic mean of 10.6."]}, "run_times": {"this_property": ["r²SCAN single point with band energies (10 atoms, 324 k-points, bands at 63 k-points): 32 s on 4 vCPUs (Intel Xeon).", "r²SCAN single point with band energies, 6 runs (10 atoms, 324 k-points): from 9 s (bands at 144 k-points) to 20 s (bands at 320 k-points) on 16 vCPUs (AMD EPYC), summing to 97 s.", "BoltzTraP2, band interpolation and Boltzmann transport, 4 runs (10 atoms, 7 bands): from 11 s (63 irreducible k-points) to 17 s (330 irreducible k-points) on 4 vCPUs (AMD EPYC), summing to 58 s.", "Together these used 32 vCPU-minutes."]}}